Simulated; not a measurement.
{"formula": "Na2CuP", "space_group": "Cmcm", "property": "band gap", "method": {"name": "HSE06, without phonons or spin–orbit coupling, but for the values that name the coupling", "program": "dft", "known_error": "In our tests on 80 compounds of Cu or Ag, HSE06 missed the measured gap by 0.35 eV on average, and was usually too narrow."}, "notes": ["Coordinates of k are in the reciprocal axes of the conventional cell."], "values": {"band_gap_eV": 1.32, "gap_type": "indirect", "valence_top_at": "zone-boundary point k = (1, 0, 0)", "conduction_bottom_at": "Γ", "least_direct_gap_eV": 1.49, "least_direct_gap_at": "zone-boundary point k = (1, 0, 0)", "band_gap_with_spin_orbit_eV": 1.32}, "structure": {"cell": {"a": 8.632, "b": 6.928, "c": 5.186}, "sites": [["Na", "8g", 0.1728, 0.3573, 0.25], ["Cu", "4a", 0, 0, 0], ["P", "4c", 0, 0.7398, 0.25]], "relaxed_in": "r²SCAN", "starting_structure": "a measured one from the Crystallography Open Database"}, "ground_state": {"method": "r²SCAN", "program": "dft", "energy_above_hull_meV_per_atom": 0, "band_gap_eV": 0.82, "magnetic_order": "none"}, "notes_on_the_results": {"notes": ["Spin–orbit coupling doesn't change the gap in r²SCAN on this structure, and so is taken not to change HSE06's."]}, "run_times": {"this_property": ["HSE06 single point with band energies (8 atoms, 128 k-points, bands at 3 k-points): 23 s on 16 vCPUs (AMD EPYC).", "r²SCAN+SOC single point with band energies (8 atoms, 96 k-points, with a search for the band edges over many further k-points): 9 s on 16 vCPUs (AMD EPYC).", "Together these used 8.5 vCPU-minutes.", "Of these, the runs added for a study of the band edges with spin–orbit coupling (methods run: r²SCAN+SOC) used 2.4 vCPU-minutes.", "A calculation may also rest on runs that weren't added for it."]}}